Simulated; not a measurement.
{"formula": "Ba2Pd4GeBi3", "space_group": "P-4m2", "property": "orbital make-up of the electronic states", "method": {"name": "r²SCAN+rVV10, with Löwdin's projections of the states", "program": "our DFT code", "known_error": "In our tests on 61 crystals, our DFT code and VASP agreed within 0.05 eV on a centre and 1 point on a share nine times in ten, but another choice of orbitals often changes a share by 10 to 60% of itself, and typically moves a centre by 0.1 eV, or by 0.3 for an early metal's d and 0.7 for a metal's p."}, "notes": ["Our DFT code projects the states on free atoms' orbitals, made orthogonal by Löwdin's method, and our own script averages over energy, so counts and shares are approximate.", "A shell's centre is the mean energy of the middle 80% of its filled states, over all its element's atoms, and its marks are the means around their 10% and 90% points. Its count includes its share of the bonds, so a formally empty shell has one too.", "Energies are from the Fermi level, and states are counted down to −12 eV, or −17 for Ba 5p, Ge 4s, Ge 4p, Bi 6s and Bi 6p. A shell may have gaps between its marks, so its centre is a mean and needn't be a level. Weight in a distant band can pull a mark far out, and the centre too.", "Densities of states are of both spins, and are converged to about 5%, except beside narrow peaks and in dips. Those at the Fermi level are averaged over about 0.1 eV, so beside a steep edge they take in its tail.", "The rest of the states lies in shells that aren't named, such as most elements' outer s, or in no orbital, as between the atoms. Most metals' empty p shells aren't projected on, so their neighbours' counts and shares take in part of that weight.", "The empty d shell of Ba is projected on for the shares, and not for the counts.", "The d shell of Ba is wide enough to take in part of the neighbours' states, so its weight at the Fermi level can be too high.", "These states are calculated without spin–orbit coupling, which would split Ba 5p and Bi 6p."], "values": {"filled_shells": {"Ba 5p": {"electrons_per_atom": 6.0, "centre_eV": -13.52, "lower_mark_eV": -13.7, "upper_mark_eV": -12.7}, "Pd 4d": {"electrons_per_atom": 9.4, "centre_eV": -3.01, "lower_mark_eV": -4.3, "upper_mark_eV": -1.6}, "Ge 4s": {"electrons_per_atom": 1.7, "centre_eV": -8.08, "lower_mark_eV": -9.1, "upper_mark_eV": -2.2}, "Ge 4p": {"electrons_per_atom": 2.9, "centre_eV": -2.52, "lower_mark_eV": -5.8, "upper_mark_eV": -0.4}, "Bi 6s": {"electrons_per_atom": 1.7, "centre_eV": -11.19, "lower_mark_eV": -12.1, "upper_mark_eV": -6.4}, "Bi 6p": {"electrons_per_atom": 3.7, "centre_eV": -2.89, "lower_mark_eV": -5.0, "upper_mark_eV": -0.5}}, "states_at_the_fermi_level_per_eV_per_atom": 0.54, "mean_states_per_eV_per_atom_in_ranges_from_the_fermi_level": {"−1.5 to 0 eV": 0.6, "−0.3 to 0 eV": 0.56, "0 to 0.3 eV": 0.49, "0 to 1.5 eV": 0.37}, "shares_at_the_fermi_level_percent": {"Bi 6p": 35, "Pd 4d": 26, "Ba 5d": 18, "Ge 4p": 11, "Bi 6s": 2, "Ge 4s": 2, "the rest": 7}, "states_at_the_fermi_level_per_eV_per_atom_of_its_element": {"Ba 5d": 0.5, "Pd 4d": 0.35, "Ge 4s": 0.11, "Ge 4p": 0.57, "Bi 6s": 0.043, "Bi 6p": 0.63}}, "structure": {"cell": {"a": 4.789, "c": 10.801}, "sites": [["Ba", "2g", 0, 0.5, 0.2516], ["Pd", "1a", 0, 0, 0], ["Pd", "1b", 0.5, 0.5, 0], ["Pd", "2g", 0, 0.5, 0.6145], ["Ge", "1c", 0.5, 0.5, 0.5], ["Bi", "1d", 0, 0, 0.5], ["Bi", "2g", 0, 0.5, 0.8723]], "relaxed_in": "r²SCAN+rVV10", "starting_structure": "a calculated one from the Alexandria database"}, "ground_state": {"method": "r²SCAN+rVV10", "program": "our DFT code", "energy_above_hull_meV_per_atom": 69, "magnetic_order": "none"}, "notes_on_the_results": {"notes": ["Within 1.5 eV of the Fermi level the density of states, per eV and atom and averaged over about 0.1 eV, is highest (0.81) at −1.05 eV. Within 1.5 eV of the Fermi level it is lowest (0.26) at the upper end of that range."]}, "run_times": {"this_property": ["Our DFT code, r²SCAN+rVV10 single point with density of states, 2 runs (10 atoms, 256 k-points, 1,176-point k-mesh for the density of states): 46 to 62 s each on 16 vCPUs (AMD EPYC).", "Of these, the runs added for the analysis of the shells (methods run: r²SCAN+rVV10) used 12 vCPU-minutes.", "Of these, the runs added for the analysis of the Fermi level (methods run: r²SCAN+rVV10) used 17 vCPU-minutes.", "A calculation may also rest on runs that weren't added for it."]}}